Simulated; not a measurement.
{"formula": "GdAgGe", "space_group": "P-62m", "property": "sound speeds, the Debye temperature, and rough estimates of the thermal conductivity", "method": {"name": "Christoffel's equation for sound, starting from the crystal as relaxed in PBE", "program": "dft", "run_in": "PBE", "by_quantity": ["Debye temperature, longitudinal speed of sound, transverse speed of sound: PBE, from the elastic constants"], "in_general": "The elastic constants, from strained cells in the ground state's own method, give the speeds and the Debye temperature. Cahill's model gives the conductivity of a glass, and Slack's formula a rough one for the crystal, with no scattering calculated and the anharmonicity guessed from Poisson's ratio. In our test on 51 measured crystals, with r²SCAN's elastic constants, Slack's was typically off by a factor of 2.6, either way. The ground state's own program gives the stresses. Our own scripts fit the elastic constants to them, and apply the published formulas."}, "structure": {"cell": {"a": 7.231, "c": 4.266}, "sites": [["Gd", "3f", 0.4159, 0, 0], ["Ag", "3g", 0.7499, 0, 0.5], ["Ge", "1a", 0, 0, 0], ["Ge", "2d", "1/3", "2/3", 0.5]], "relaxed_in": "PBE", "starting_structure": "a measured one from the Crystallography Open Database"}, "values": {"longitudinal_sound_speed_of_a_polycrystal_in_km/s": 4.03, "shear_sound_speed_of_a_polycrystal_in_km/s": 2.32, "Debye_mean_of_the_sound_speeds_in_km/s": 2.57, "highest_sound_speed_in_any_direction_in_km/s": 4.19, "lowest_sound_speed_in_any_direction_in_km/s": 2.08, "acoustic_impedance_of_a_polycrystal_in_MRayl": 35.1, "Debye_temperature_from_the_elastic_constants_in_K": 275, "least_lattice_thermal_conductivity_at_300_K_by_Cahill's_model_in_W/(m_K)": 0.59, "lattice_thermal_conductivity_at_300_K_by_Slack's_formula_in_W/(m_K)": null}, "notes_on_the_results": {"notes": ["Sound, from the elastic constants by the DFT code's PBE: in a polycrystal 4.03 km/s lengthwise and 2.32 in shear, from a bulk modulus of 78.8 GPa, a shear modulus of 47.0 GPa and a density of 8.71 g/cm³. Its acoustic impedance is 35.1 MRayl.", "The three waves' speeds in km/s are 3.87, 2.58 and 2.24 along a; 3.92, 2.58 and 2.58 along c. Over all directions they range from 2.08 to 4.19.", "Debye temperature: 275 K, from a mean speed of 2.57 km/s, which is over the single crystal's directions and weights the slowest waves most.", "Cahill's model gives 0.59 W/(m K) at 300 K for the conductivity that its lattice would have as a glass, which is roughly the least that it could have.", "In PBE it is a metal, whose electrons carry and scatter heat, so Slack's estimate is left out."]}, "run_times": {"this_calculation": ["PBE relaxation in a fixed cell for the elastic constants, 9 runs (18 atoms, 308 k-points, spin-polarised): from 2.8 min (3 steps) to 19 min (4 steps) on 16 vCPUs, summing to 78 min."]}}